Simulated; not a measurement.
{"formula": "C16H13ClO2", "space_group": "P2_1", "property": "electric field gradients and quadrupole couplings", "method": {"name": "r²SCAN+rVV10", "program": "dft", "known_error": "In our tests on 74 crystals, 83 quadrupole couplings of various elements lay typically 10% from the measured ones, and within 25% four times in five, though small ones can be far off."}, "notes": ["The gradients are for atoms at rest. Vzz is the tensor's principal value of largest size. A coupling is the size of eQVzz/h, for the isotope's tabulated quadrupole moment Q (Stone, IAEA, INDC(NDS)-0833, 2021). A site's number counts its element's sites in the structure's order.", "Our tests had no ²H. Where water or a CH₃, NH₃ or NH₄ group turns, a measured coupling is an average, and can be far smaller.", "The remaining notes are on the crystal's structure and ground state.", "In a crystal of molecules, the gap in r²SCAN+rVV10 was typically 35 to 45% narrower than by G₀W₀ in our tests."], "caution": "Some of these results are doubtful; see the notes after them.", "values": {"sites": {"C1": {"Vzz_1e21_V_per_m2": 2.51, "asymmetry": 0.08}, "C2": {"Vzz_1e21_V_per_m2": -3.3, "asymmetry": 0.28}, "C3": {"Vzz_1e21_V_per_m2": 2.48, "asymmetry": 0.19}, "C4": {"Vzz_1e21_V_per_m2": 4.29, "asymmetry": 0.1}, "C5": {"Vzz_1e21_V_per_m2": 2.49, "asymmetry": 0.06}, "C6": {"Vzz_1e21_V_per_m2": 3.45, "asymmetry": 0.24}, "C7": {"Vzz_1e21_V_per_m2": -3.41, "asymmetry": 0.91}, "C8": {"Vzz_1e21_V_per_m2": 2.61, "asymmetry": 0.22}, "C9": {"Vzz_1e21_V_per_m2": 2.58, "asymmetry": 0.64}, "C10": {"Vzz_1e21_V_per_m2": 2.55, "asymmetry": 0.43}, "C11": {"Vzz_1e21_V_per_m2": 2.92, "asymmetry": 0.04}, "C12": {"Vzz_1e21_V_per_m2": 2.67, "asymmetry": 0.54}, "C13": {"Vzz_1e21_V_per_m2": 2.64, "asymmetry": 0.26}, "C14": {"Vzz_1e21_V_per_m2": 2.91, "asymmetry": 0.15}, "C15": {"Vzz_1e21_V_per_m2": 2.87, "asymmetry": 0.16}, "C16": {"Vzz_1e21_V_per_m2": 2.91, "asymmetry": 0.15}, "H1": {"Vzz_1e21_V_per_m2": 3.03, "asymmetry": 0.19, "isotope": "2H", "quadrupole_coupling_size_MHz": 0.209, "highest_NQR_line_MHz": 0.167}, "H2": {"Vzz_1e21_V_per_m2": 2.88, "asymmetry": 0.06, "isotope": "2H", "quadrupole_coupling_size_MHz": 0.199, "highest_NQR_line_MHz": 0.152}, "H3": {"Vzz_1e21_V_per_m2": 2.48, "asymmetry": 0.07, "isotope": "2H", "quadrupole_coupling_size_MHz": 0.172, "highest_NQR_line_MHz": 0.132}, "H4": {"Vzz_1e21_V_per_m2": 2.86, "asymmetry": 0.07, "isotope": "2H", "quadrupole_coupling_size_MHz": 0.198, "highest_NQR_line_MHz": 0.152}, "H5": {"Vzz_1e21_V_per_m2": 2.82, "asymmetry": 0.07, "isotope": "2H", "quadrupole_coupling_size_MHz": 0.195, "highest_NQR_line_MHz": 0.149}, "H6": {"Vzz_1e21_V_per_m2": 2.54, "asymmetry": 0.06, "isotope": "2H", "quadrupole_coupling_size_MHz": 0.176, "highest_NQR_line_MHz": 0.134}, "H7": {"Vzz_1e21_V_per_m2": 2.89, "asymmetry": 0.07, "isotope": "2H", "quadrupole_coupling_size_MHz": 0.2, "highest_NQR_line_MHz": 0.153}, "H8": {"Vzz_1e21_V_per_m2": 2.88, "asymmetry": 0.05, "isotope": "2H", "quadrupole_coupling_size_MHz": 0.199, "highest_NQR_line_MHz": 0.152}, "H9": {"Vzz_1e21_V_per_m2": 2.84, "asymmetry": 0.07, "isotope": "2H", "quadrupole_coupling_size_MHz": 0.197, "highest_NQR_line_MHz": 0.151}, "H10": {"Vzz_1e21_V_per_m2": 2.89, "asymmetry": 0.06, "isotope": "2H", "quadrupole_coupling_size_MHz": 0.199, "highest_NQR_line_MHz": 0.152}, "H11": {"Vzz_1e21_V_per_m2": 2.88, "asymmetry": 0.06, "isotope": "2H", "quadrupole_coupling_size_MHz": 0.199, "highest_NQR_line_MHz": 0.152}, "H12": {"Vzz_1e21_V_per_m2": 2.9, "asymmetry": 0.06, "isotope": "2H", "quadrupole_coupling_size_MHz": 0.2, "highest_NQR_line_MHz": 0.153}, "H13": {"Vzz_1e21_V_per_m2": 2.85, "asymmetry": 0.07, "isotope": "2H", "quadrupole_coupling_size_MHz": 0.197, "highest_NQR_line_MHz": 0.151}, "O1": {"Vzz_1e21_V_per_m2": -19.3, "asymmetry": 0.87, "isotope": "17O", "quadrupole_coupling_size_MHz": 11.9, "highest_NQR_line_MHz": 3.22}, "O2": {"Vzz_1e21_V_per_m2": 15.4, "asymmetry": 0.99, "isotope": "17O", "quadrupole_coupling_size_MHz": 9.56, "highest_NQR_line_MHz": 2.53}, "Cl": {"Vzz_1e21_V_per_m2": 34.8, "asymmetry": 0.12, "Vzz_axis": "towards a neighbouring C", "isotope": "35Cl", "quadrupole_coupling_size_MHz": 68.7, "highest_NQR_line_MHz": 34.5}}}, "structure": {"cell": {"a": 11.042, "b": 4.498, "c": 13.524, "beta": 112.26}, "sites": [["C", "2a", 0.0271, -0.0183, 0.1445], ["C", "2a", 0.0426, 0.1418, 0.2366], ["C", "2a", 0.1111, 0.03, 0.0914], ["C", "2a", 0.1211, 0.8315, 0.7082], ["C", "2a", 0.1432, 0.3498, 0.2765], ["C", "2a", 0.1742, 0.762, 0.6223], ["C", "2a", 0.2094, 0.2411, 0.131], ["C", "2a", 0.2272, 0.3997, 0.2236], ["C", "2a", 0.2295, 0.8763, 0.8147], ["C", "2a", 0.2771, 0.9864, 0.6254], ["C", "2a", 0.2914, 0.0836, 0.5331], ["C", "2a", 0.3424, 1, 0.8214], ["C", "2a", 0.3632, 0.0901, 0.7257], ["C", "2a", 0.39, 0.2854, 0.5392], ["C", "2a", 0.463, 0.287, 0.7308], ["C", "2a", 0.4762, 0.3852, 0.638], ["H", "2a", 0.0226, 0.5671, 0.5123], ["H", "2a", 0.0514, 0.3202, 0.8847], ["H", "2a", 0.0603, 0.0332, 0.6852], ["H", "2a", 0.0994, 0.9056, 0.0197], ["H", "2a", 0.1548, 0.4736, 0.3484], ["H", "2a", 0.2213, 0.5426, 0.641], ["H", "2a", 0.2112, 0.8173, 0.8856], ["H", "2a", 0.224, 0.0033, 0.4565], ["H", "2a", 0.3049, 0.5624, 0.2532], ["H", "2a", 0.3992, 0.3669, 0.4669], ["H", "2a", 0.4189, 0.0474, 0.8985], ["H", "2a", 0.4473, 1.0427, 0.3571], ["H", "2a", 0.4716, 0.8682, 0.1919], ["O", "2a", 0.0399, 0.5834, 0.7116], ["O", "2a", 0.0731, 0.7526, 0.5192], ["Cl", "2a", 0.3096, 0.3156, 0.0607]], "relaxed_in": "r²SCAN+rVV10", "starting_structure": "a measured one from the Crystallography Open Database"}, "ground_state": {"method": "r²SCAN+rVV10", "program": "dft", "energy_above_hull_meV_per_atom": 222, "magnetic_order": "none"}, "notes_on_the_results": {"notes": ["Among the atoms of Cl, Vzz lies along 2 different directions.", "By Löwdin's projections, Cl's p orbital along the axis of Vzz holds 1.28 electrons, and the two across it 1.94 each on average. These counts move charge from anions to cations, so they compare only between sites with like neighbours, and to about 0.03 electron. In our tests such counts followed large changes of a gradient, but not always those of about 10%.", "Where the asymmetry is near 1, Vzz's sign and axis say little.", "The remaining notes are on the crystal's structure and ground state.", "Its volume ends 8% smaller than in the measured structure from which it began. The calculation leaves out thermal and zero-point expansion."]}, "run_times": {"this_property": ["r²SCAN+rVV10 single point with electric field gradients (64 atoms, 70 k-points): 45 s on 16 vCPUs (Intel Xeon).", "r²SCAN+rVV10 single point (64 atoms, 70 k-points): 36 s on 16 vCPUs (AMD EPYC).", "Together these used 22 vCPU-minutes."]}}